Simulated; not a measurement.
{"formula": "C14H26CuO20S2", "space_group": "P-1", "property": "orbital make-up of the electronic states", "method": {"name": "r²SCAN+rVV10, with Löwdin's projections of the states", "program": "our DFT code", "known_error": "In our tests on 61 crystals, our DFT code and VASP agreed within 0.05 eV on a centre and 1 point on a share nine times in ten, but another choice of orbitals often changes a share by 10 to 60% of itself, and typically moves a centre by 0.1 eV, or by 0.3 for an early metal's d and 0.7 for a metal's p."}, "notes": ["Our DFT code projects the states on free atoms' orbitals, made orthogonal by Löwdin's method, and our own script averages over energy, so counts and shares are approximate.", "A shell's centre is the mean energy of the middle 80% of its filled states, over all its element's atoms, and its marks are the means around their 10% and 90% points. Its count includes its share of the bonds, so a formally empty shell has one too.", "Energies are from the valence-band top, and states are counted down to −12 eV. A shell may have gaps between its marks, so its centre is a mean and needn't be a level. Weight in a distant band can pull a mark far out, and the centre too.", "The shares of the highest filled and the lowest empty state are means over any states that are degenerate with them. Those within 0.3 eV can differ, since a flatter band nearby can outweigh that state.", "The rest of the states lies in shells that aren't named, such as most elements' outer s, or in no orbital, as between the atoms. Most metals' empty p shells aren't projected on, so their neighbours' counts and shares take in part of that weight.", "The remaining notes are on the crystal's structure and ground state.", "r²SCAN binds monovalent Cu in oxides too weakly against divalent Cu and the metal, by about 0.1 eV for each Cu atom in our test against measurement. So it makes Cu₂O unstable against CuO and Cu, though the real one is stable.", "Without a U, the gap in r²SCAN+rVV10 of a compound with moments on an open d shell can be several times too narrow.", "r²SCAN+rVV10 can choose the wrong magnetic order, or give one to a crystal that really has none."], "caution": "Some of these results are doubtful; see the notes after them.", "structure": {"cell": {"a": 6.717, "b": 6.867, "c": 13.258, "alpha": 91.98, "beta": 89.48, "gamma": 110.57}, "sites": [["Cu", "1a", 0, 0, 0], ["H", "2i", 0.0506, 0.3093, 0.1207], ["H", "2i", 0.0639, 0.2691, 0.8382], ["H", "2i", 0.141, 0.0668, 0.433], ["H", "2i", 0.1847, 0.7684, 0.9213], ["H", "2i", 0.1907, 0.3417, 0.6673], ["H", "2i", 0.2059, 0.2532, 0.2736], ["H", "2i", 0.2744, 0.2251, 0.8444], ["H", "2i", 0.2578, -0.009, 0.1366], ["H", "2i", 0.3123, 0.523, 0.921], ["H", "2i", 0.3443, 0.8345, 0.4397], ["H", "2i", 0.3405, 0.6309, 0.0274], ["H", "2i", 0.3644, 0.9563, 0.6835], ["H", "2i", 0.4029, 0.1661, 0.0622], ["C", "2i", 0.1876, 0.2345, 0.434], ["C", "2i", 0.2078, 0.3443, 0.5266], ["C", "2i", 0.2226, 0.3393, 0.3449], ["C", "2i", 0.2657, 0.5632, 0.5284], ["C", "2i", 0.2783, 0.5558, 0.3469], ["C", "2i", 0.2893, 0.6777, 0.6258], ["C", "2i", 0.2998, 0.6669, 0.4378], ["O", "2i", 0.0679, 0.8159, 0.9004], ["O", "2i", 0.1702, 0.2379, 0.6108], ["O", "2i", 0.1772, 0.2739, 0.885], ["O", "2i", 0.1763, 0.8135, 0.2376], ["O", "2i", 0.2707, 0.0416, 0.068], ["O", "2i", 0.2591, 0.5917, 0.7076], ["O", "2i", 0.271, 0.5363, 0.1513], ["O", "2i", 0.3465, 0.8808, 0.6174], ["O", "2i", 0.3634, 0.6618, 0.9558], ["O", "2i", 0.4585, 0.1655, 0.7693], ["S", "2i", 0.3188, 0.6927, 0.2345]], "relaxed_in": "r²SCAN+rVV10", "starting_structure": "a measured one from the Crystallography Open Database"}, "values": {"filled_shells": {"Cu 3d": {"electrons_per_atom": 9.2, "centre_eV": -1.94, "lower_mark_eV": -4.7, "upper_mark_eV": -0.5}, "H 1s": {"electrons_per_atom": 0.4, "centre_eV": -7.18, "lower_mark_eV": -9.9, "upper_mark_eV": -3.9}, "C 2p": {"electrons_per_atom": 2.7, "centre_eV": -5.16, "lower_mark_eV": -10.2, "upper_mark_eV": -0.9}, "O 2p": {"electrons_per_atom": 4.9, "centre_eV": -4.4, "lower_mark_eV": -8.4, "upper_mark_eV": -1.7}, "S 3p": {"electrons_per_atom": 1.5, "centre_eV": -7.28, "lower_mark_eV": -10.5, "upper_mark_eV": -4.7}}, "shares_within_0.3_eV_of_the_valence_band_top_percent": {"C 2p": 48, "O 2p": 31, "Cu 3d": 19, "the rest": 2}, "shares_within_0.3_eV_of_the_conduction_band_bottom_percent": {"Cu 3d": 70, "O 2p": 23, "H 1s": 1, "the rest": 6}, "shares_of_the_highest_filled_state_percent": {"C 2p": 63, "O 2p": 36, "the rest": 1}, "shares_of_the_lowest_empty_state_percent": {"Cu 3d": 70, "O 2p": 23, "H 1s": 1, "the rest": 6}, "other_spins_edge_below_the_valence_band_top_eV": 0.0, "other_spins_edge_above_the_conduction_band_bottom_eV": 1.64, "top_and_bottom_have_opposite_spins": false}, "ground_state": {"method": "r²SCAN+rVV10", "program": "our DFT code", "energy_above_hull_meV_per_atom": 116, "magnetic_order": "ferromagnetic", "kind_of_order_is_decided_in_this_method": false}, "notes_on_the_results": {"notes": ["What a shell has below the lowest energy that is counted, as in the 2s bands of N, O and F, is left out, so its count can be short. That limit may run through a band here, so the marks and centres of C 2p and S 3p may depend on it.", "The remaining notes are on the crystal's structure and ground state.", "Its volume ends 6% smaller than in the measured structure from which it began. The calculation leaves out thermal and zero-point expansion.", "The magnetic order is undecided, since the lowest states are too close to rank with confidence."]}, "run_times": {"this_property": ["Our DFT code, r²SCAN+rVV10 single point with density of states (63 atoms, 48 k-points, 405-point k-mesh for the density of states, spin-polarised): 4.7 min on 16 vCPUs (AMD EPYC)."]}}